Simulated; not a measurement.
{"formula": "La2YCBi", "space_group": "P4/mmm", "property": "electric field gradients and quadrupole couplings", "method": {"name": "r²SCAN+rVV10", "program": "dft", "known_error": "In our tests on 74 crystals, 83 quadrupole couplings of various elements lay typically 10% from the measured ones, and within 25% four times in five, though small ones can be far off."}, "notes": ["The gradients are for atoms at rest. Vzz is the tensor's principal value of largest size. A coupling is the size of eQVzz/h, for the isotope's tabulated quadrupole moment Q (Stone, IAEA, INDC(NDS)-0833, 2021, and for Bi arXiv:2503.19488). The gradients are calculated with harder PAW data than usual, which can change the gradients at elements other than Bi by about a tenth.", "Spin–orbit coupling is left out, which can move the gradients at and beside Bi. In our tests it moved some heavy elements' by next to nothing, and Bi's in Bi₂Se₃ by over half."], "caution": "Some of these results are doubtful; see the notes after them.", "values": {"sites": {"La": {"Vzz_1e21_V_per_m2": -36.9, "asymmetry": 0.01, "isotope": "139La", "quadrupole_coupling_size_MHz": 184, "highest_NQR_line_MHz": 39.4}, "Y": {"Vzz_1e21_V_per_m2": -27.9, "asymmetry": 0.0}, "C": {"Vzz_1e21_V_per_m2": 0.26, "asymmetry": 0.0}, "Bi": {"Vzz_1e21_V_per_m2": -23.5, "asymmetry": 0.0, "Vzz_axis": "along c", "isotope": "209Bi", "quadrupole_coupling_size_MHz": 240, "highest_NQR_line_MHz": 40.0}}}, "structure": {"cell": {"a": 5.219, "c": 4.909}, "sites": [["La", "2e", 0, 0.5, 0.5], ["Y", "1a", 0, 0, 0], ["C", "1b", 0, 0, 0.5], ["Bi", "1c", 0.5, 0.5, 0]], "relaxed_in": "r²SCAN+rVV10", "starting_structure": "a calculated one from the Alexandria database"}, "ground_state": {"method": "r²SCAN+rVV10", "program": "dft", "energy_above_hull_meV_per_atom": 99, "magnetic_order": "none"}, "notes_on_the_results": {"notes": ["By Löwdin's projections, Bi's p orbital along the axis of Vzz holds 1.27 electrons, and the two across it 1.24 each on average. These counts move charge from anions to cations, so they compare only between sites with like neighbours, and to about 0.03 electron. In our tests an imbalance of under 0.2 electron followed the gradient poorly.", "At La, Y and C, a coarser mesh of k-points may change the gradient by up to a quarter, or by 0.04 × 10²¹ V/m² where it is small."]}, "run_times": {"this_property": ["r²SCAN+rVV10 single point with electric field gradients (5 atoms, 2,816 k-points, 800 eV cutoff): 46 s on 16 vCPUs (Intel Xeon).", "r²SCAN+rVV10 single point with electric field gradients (5 atoms, 1,296 k-points, 800 eV cutoff): 30 s on 4 vCPUs (AMD EPYC).", "r²SCAN+rVV10 single point (5 atoms, 640 k-points): 15 s on 4 vCPUs (AMD EPYC).", "Together these used 15 vCPU-minutes."]}}